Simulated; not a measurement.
{"reaction": "[MoF₃(OH)(H₂O)₂] + H⁺ + e⁻ ⇌ [MoF₃(H₂O)₃]", "what": "Reduction of Mo(IV) with 3 × fluoride, at a net charge of 0, to Mo(III), with a proton for each electron", "ligand": {"name": "fluoride", "as_a_neutral_molecule": "HF", "SMILES_without_its_movable_protons,_and_with_its_donors_numbered": "[F-:1]"}, "about": "An equilibrium in water at 25 °C and infinite dilution, of the sort that decides what wet etches, cleans and polishes dissolve and keep in solution. A complex here has one central atom, and is given in its lowest form found, with whatever number of bound waters that has. Ions and ligands are crossed to fill series, so many of these species would really precipitate, polymerise or react further, or form too slowly to be seen, and none of that is considered.", "series": ["Reduction of M(IV) with 3 × fluoride, at a net charge of 0, to M(III), with a proton for each electron", "Reduction of Mo(IV) with 3 × L, at a net charge of 0, to Mo(III), with a proton for each electron", "Reduction of Mo(IV) with n × fluoride, at a net charge of 0, to Mo(III), with a proton for each electron", "Reduction of Mo(IV) with 3 × fluoride, at a net charge of q, to Mo(III), with a proton for each electron"], "method": {"solvent": "There are two models of the water, both inside a continuum. The fuller one gives each solute 12 explicit outer waters, beyond any that are bound to its centre. The other has no outer waters. The continuum has no hydrogen bonds, and hydrates small or highly charged ions too weakly, so without outer waters a reaction that neutralises charge is often too favourable by many powers of ten.", "structures": "The learned potential OrbMol-v2, with a cheap continuum and corrections from DFT, searched the number of bound waters, the donors, the protons' places, the shape and the conformation. The lowest forms were then relaxed in B3LYP-D4 by PySCF, in C-PCM water with SMD's radii, with def2-SVP on H to F, def2-TZVP on heavier atoms (less the main groups' f functions), and diffuse functions on N, chalcogens and halogens. They were ranked by their free energy in ωB97M-V, the main method, less 8 kJ/mol for each bound water, which is our estimate of its gain from outer waters. The lowest was given outer waters, as were any close second and any likely form with one or two more bound waters, which may last only among outer ones. The lowest of those was then taken, by that method and the potential's vibrations, or by DFT's own where those were in doubt. It's used in every method. The model with no outer waters uses the form from which that cluster was begun, which needn't be its own lowest. Except under its clusters, a species is described below as it is with no outer waters.", "outer_waters": "The learned potential searched about 250 arrangements of the outer waters on that form, and B3LYP-D4 relaxed the whole of the likeliest cluster in which the solute keeps its protons and ligands. Its vibrations are from one-sided differences of DFT's forces, less the potential's estimate of their anharmonic error. A solute X has the chemical potential of X(H₂O)₁₂, less that of (H₂O)₁₂ at a twelfth of the liquid's concentration. One minimum so stands for the liquid's many arrangements. Bound waters may come off as it relaxes, which leaves more than 12 outer ones, and those further ones are subtracted at water's own chemical potential. The solute's conformation isn't searched again among the waters, so it may keep an inner hydrogen bond that they would really open. A free ligand, or an ion with only water's ligands, usually has the mean of two or three independent searches. Any CCSD(T) value with outer waters is ωB97M-V's, plus what CCSD(T) changes in the reaction without them, in which each proton is for this counted as H₃O⁺ less H₂O. There is none if a species has another form among the waters.", "free_energies": "All methods share the terms for nuclear motion: a rigid rotor with B3LYP-D4's unscaled harmonic vibrations, from differences of its forces, with Grimme's free-rotor entropy for modes under about 100 cm⁻¹. Small imaginary wavenumbers, which waters' nearly free turns often give, count as real. The terms include the spin's multiplicity and the symmetry number, which for a complex and its clusters is that of its donors on the nearest ideal polyhedron, halved if it's chiral and its ligand isn't. A linear complex has the whole molecule's, if that is larger. Other forms, conformers and orbital degeneracy aren't counted. Solutes are at 1 mol/L, and water is the pure liquid.", "stand_ins": "So it searched again, with a closed-shell element standing in for the centre, for the outer waters of [MoF₃(OH)(H₂O)₂], and for the outer waters of [MoF₃(H₂O)₃]. DFT relaxed both results with the real element, and the second was taken if it was clearly lower or a new form.", "energies": "Final energies are single points by PySCF, in the def2-TZVPD basis with density fitting, in SMD's continuum of water at 25 °C, with SMD18's radii for Br and I and at least 2 Å for each metal. Elements past Kr have def2's scalar-relativistic core potentials, and there is no other relativity, no spin–orbit coupling and no counterpoise correction. The second continuum is C-PCM, with 1.2 times the van der Waals radii (1.32 Å for H, and at least 2.4 Å for metals) and no surface tensions. The values in a vacuum are on the same structures. There most ions with two or more negative charges don't bind their last electrons, which only the basis holds in. Open shells are unrestricted. Several fillings of the centre's open shell were tried where its levels lie close.", "water": "With outer waters, a water molecule's chemical potential is the step from (H₂O)₁₂ to (H₂O)₁₃, by the means of about 16 searches of each. Without them, it's that of one molecule in the continuum, at 55.34 mol/L.", "electrons": "The electron is at the standard hydrogen electrode, with H₂ gas at 1 bar calculated in the same method.", "properties": "Charges, spins and Wiberg's bond orders are of ωB97M-V's orbitals in SMD, in intrinsic atomic orbitals that are built on the free atoms' Hartree–Fock orbitals. The frontier levels are that calculation's too, where the lowest empty one is often a diffuse state, and the dipole is about the centre of mass.", "tests": "Of 464 species that were searched again with twice the starts, 13 came out over 14 kJ/mol lower with outer waters, which is 2.5 powers of ten in a constant, and 13 as much higher. The largest fall was 25 kJ/mol. Of 925 searches of outer waters on ions that had several, 1 ended over 25 kJ/mol above their middle one, or the lower of two. Such a stray is left out, but wouldn't be noticed in a complex with a ligand, which nearly always has only one. In 189 reactions with no outer waters, ωB97M-V/def2-QZVPPD was 2.9 kJ/mol from the main method on average (4.2% of their free energies' mean size). In 189 reactions with no outer waters, ωB97M-V by Psi4 was 0.9 kJ/mol from the main method on average (1.3% of their free energies' mean size).", "runs": "The runs below include those on rival forms, whose warnings needn't apply to the forms that are used."}, "results": [{"model": "with 12 outer waters", "equation": "[MoF₃(OH)(H₂O)₂] + H⁺ + e⁻ ⇌ [MoF₃(H₂O)₃]", "known_error": "Against 76 potentials that were measured, or follow from measured constants, ωB97M-V's values with 12 outer waters were 0.20 V off on average (34% of their mean size), with a mean error of +0.12. The other methods' average misses were: PBE0-D3(BJ) 0.19, r²SCAN-D4 0.31, CCSD(T) 0.08 (on 12). Between like-charged cases that differ only in the ion or the ligand, the 104 changes were off by 35% of their measured mean size, and 96% of the 83 of 0.2 V or more had the right sign. Within one oxidation state, the 46 changes were off by 14% of their measured mean size, and 100% of the 35 of 0.2 V or more had the right sign. The check of ωB97M-V, whose marks were 0.3 V, 50% and 85%, was passed. For the 4 with this case's charges, the mean error was +0.08. Too few have this ion or this ligand to give an error for those.", "scatter": "Independent searches of one solute's outer waters scatter by about 6 kJ/mol, which here is a standard deviation of about 0.08 in the value.", "standard potential against the hydrogen electrode, in V": {"ωB97M-V": 0.37, "PBE0-D3(BJ)": 0.3, "r²SCAN-D4": 0.03}, "agreement": "The 3 methods agree in sign, and span 0.34, or 92% of ωB97M-V's value. They share the structures and the model of the water, whose errors aren't in that spread."}, {"model": "with no outer waters", "equation": "[MoF₃(OH)(H₂O)₂] + H⁺ + e⁻ ⇌ [MoF₃(H₂O)₃]", "known_error": "Against 76 potentials that were measured, or follow from measured constants, ωB97M-V's values with no outer waters were 0.47 V off on average (83% of their mean size), with a mean error of +0.43. The other methods' average misses were: PBE0-D3(BJ) 0.36, r²SCAN-D4 0.27, LC-ωPBE-D3(BJ) 0.44, CCSD(T) 0.29 (on 12). Between like-charged cases that differ only in the ion or the ligand, the 104 changes were off by 29% of their measured mean size, and 99% of the 83 of 0.2 V or more had the right sign. Within one oxidation state, the 46 changes were off by 18% of their measured mean size, and 100% of the 35 of 0.2 V or more had the right sign. The check of ωB97M-V, whose marks were 0.3 V, 50% and 85%, was missed. For the 4 with this case's charges, the mean error was +0.25. Too few have this ion or this ligand to give an error for those.", "standard potential against the hydrogen electrode, in V": {"ωB97M-V": -0.05, "PBE0-D3(BJ)": -0.14, "r²SCAN-D4": -0.44, "LC-ωPBE-D3(BJ)": 0.01}, "agreement": "The 4 methods differ in sign, and span 0.45. They share the structures and the model of the water, whose errors aren't in that spread.", "in_another_continuum": {"ωB97M-V in C-PCM": -0.1}}], "change_per_unit_of_pH_V": -0.059, "free_energy's_parts_kJ_per_mol, with H₂ as the reductant": {"ωB97M-V energy in a vacuum": 99.6, "ωB97M-V SMD solvation": -121.5, "B3LYP-D4 nuclear motion, with spin and symmetry": 26.7, "total with no outer waters": 4.8, "ωB97M-V change to the model with outer waters": -40.8, "total with 12 outer waters": -36.0}, "species": [{"species": "[MoF₃(OH)(H₂O)₂]", "spin": "triplet", "spins_tried": ["triplet", "singlet"], "ωB97M-V_⟨S²⟩": 2.007, "coordination_number": 6, "shape": "distorted octahedral", "opposite_each_other": ["F and F", "F and H₂O", "H₂O and OH"], "bonds_to_the_centre": [{"donor": "F", "B3LYP-D4_lengths_Å": [1.929, 1.93, 1.972], "ωB97M-V_bond_orders": [0.62, 0.62, 0.56]}, {"donor": "OH", "B3LYP-D4_lengths_Å": [1.886], "ωB97M-V_bond_orders": [0.96]}, {"donor": "H₂O", "B3LYP-D4_lengths_Å": [2.189, 2.274], "ωB97M-V_bond_orders": [0.3, 0.24]}], "ωB97M-V_charges_e": {"Mo": 1.83, "F, on average": -0.6, "H₂O, on average": 0.17, "OH": -0.36}, "ωB97M-V_spin_on_the_centre": 1.82, "most_positive_proton": {"on": "O", "ωB97M-V_charge_e": 0.446, "B3LYP-D4_bond_length_Å": 0.973}, "ωB97M-V_levels_eV": {"highest filled": -8.676, "lowest empty": -0.116}, "ωB97M-V_dipole_D": 14.25, "ωB97M-V_SMD_solvation_energy_kJ_per_mol": -164.5, "B3LYP-D4_zero_point_energy_kJ_per_mol": 179.8, "symmetry_number": 1, "searched": {"relaxations by the learned potential": 352, "constitutions ranked by DFT": 20, "forms that DFT began to relax": 18}, "other_forms": [{"form": "[MoF₃(OH)(H₂O)]", "spin": "triplet", "shape": "trigonal bipyramidal", "donors": {"F": 3, "OH": 1, "H₂O": 1}, "free_energy_above_it_with_no_outer_waters_kJ_per_mol": {"ωB97M-V": 25.4, "PBE0-D3(BJ)": 18.4, "r²SCAN-D4": 25.2, "LC-ωPBE-D3(BJ)": 21.6}}, {"form": "[MoF₃(OH)(H₂O)₂]", "spin": "singlet", "shape": "octahedral", "donors": {"F": 3, "H₂O": 2, "OH": 1}, "free_energy_above_it_with_no_outer_waters_kJ_per_mol": {"ωB97M-V": 73.2, "PBE0-D3(BJ)": 92.7, "r²SCAN-D4": 104.6, "LC-ωPBE-D3(BJ)": 91.4}}], "B3LYP-D4_harmonic_wavenumbers_cm⁻¹": "34 104 123 130 146 150 159 189 204 218 225 306 368 429 449 455 517 552 560 622 673 674 817 1575 1594 3712 3722 3739 3794 3814", "B3LYP-D4_atoms_Å": "Mo 0.000 0.000 0.000; F -1.198 1.321 -0.736; F 1.023 -0.836 1.407; F -1.442 -1.336 0.154; O 1.601 1.482 -0.174; O 0.635 -0.878 -1.544; O -0.807 1.020 1.865; H 2.242 1.543 0.557; H 1.344 2.397 -0.385; H 1.420 -0.491 -1.975; H -0.223 1.017 2.643; H -1.112 1.937 1.761", "its_clusters_with_outer_waters": [{"hydrogen_bonds_given_to_the_outer_waters": 5, "hydrogen_bonds_taken_from_them": 4, "ωB97M-V_charge_on_them_e": 0.26, "B3LYP-D4_bonds_to_the_centre_Å": {"F": [1.957, 1.96, 2.011], "OH": [1.879], "H₂O": [2.133, 2.196]}, "ωB97M-V_chemical_potential_less_that_with_no_outer_waters_kJ_per_mol": -18.7}], "the_first_cluster's_B3LYP-D4_atoms_Å": "Mo 0.000 0.000 0.000; F -0.436 1.354 -1.345; F 0.320 -1.033 1.634; F -1.907 -0.635 0.047; O 1.997 0.748 0.028; O 0.453 -1.391 -1.179; O -0.469 1.606 1.422; H 2.449 0.742 0.919; H 2.143 1.665 -0.358; H 1.417 -1.650 -1.214; H -0.002 1.521 2.306; H -1.423 1.824 1.637; O -1.642 3.807 -1.409; H -1.049 4.178 -0.721; H -1.287 2.901 -1.518; O 2.332 3.186 -0.940; H 1.679 3.685 -0.390; H 3.199 3.555 -0.712; O -5.430 -1.737 2.866; H -6.038 -1.359 2.214; H -4.574 -1.271 2.708; O -4.001 3.423 -0.105; H -3.173 3.570 -0.634; H -4.547 2.831 -0.645; O -3.003 -0.472 2.511; H -3.134 0.502 2.458; H -2.607 -0.679 1.634; O 3.076 0.673 2.471; H 2.296 0.881 3.041; H 3.757 1.325 2.696; O 0.713 1.238 3.766; H 0.672 1.985 4.383; H 0.087 0.549 4.125; O -1.083 -0.635 4.495; H -1.779 -0.603 3.791; H -1.554 -0.464 5.324; O -2.970 2.246 2.073; H -3.007 2.894 2.793; H -3.415 2.675 1.290; O 3.038 -2.221 -0.995; H 3.663 -1.555 -1.320; H 3.082 -2.153 -0.008; O 0.292 4.178 0.581; H 0.053 3.308 0.974; H 0.388 4.791 1.326; O 2.867 -2.051 1.754; H 3.223 -1.190 2.055; H 1.904 -1.878 1.761"}, {"species": "[MoF₃(H₂O)₃]", "spin": "quartet", "spins_tried": ["quartet"], "ωB97M-V_⟨S²⟩": 3.757, "coordination_number": 6, "shape": "octahedral", "opposite_each_other": ["F and H₂O", "F and H₂O", "F and H₂O"], "bonds_to_the_centre": [{"donor": "F", "B3LYP-D4_lengths_Å": [2.005, 2.005, 2.008], "ωB97M-V_bond_orders": [0.52, 0.52, 0.51]}, {"donor": "H₂O", "B3LYP-D4_lengths_Å": [2.219, 2.22, 2.222], "ωB97M-V_bond_orders": [0.28, 0.28, 0.28]}], "ωB97M-V_charges_e": {"Mo": 1.55, "F, on average": -0.68, "H₂O, on average": 0.17}, "ωB97M-V_spin_on_the_centre": 2.78, "most_positive_proton": {"on": "O", "ωB97M-V_charge_e": 0.441, "B3LYP-D4_bond_length_Å": 0.972}, "ωB97M-V_levels_eV": {"highest filled": -7.8, "lowest empty": 0.539}, "ωB97M-V_dipole_D": 20.43, "ωB97M-V_SMD_solvation_energy_kJ_per_mol": -286.0, "B3LYP-D4_zero_point_energy_kJ_per_mol": 207.0, "symmetry_number": 3, "searched": {"relaxations by the learned potential": 176, "constitutions ranked by DFT": 4, "forms that DFT began to relax": 10}, "B3LYP-D4_harmonic_wavenumbers_cm⁻¹": "75i 57 89 101 116 118 135 148 149 176 182 183 342 346 353 424 435 447 475 476 516 623 633 637 1583 1587 1590 3733 3734 3735 3804 3805 3805", "B3LYP-D4_atoms_Å": "Mo 0.000 0.000 0.000; F -0.928 0.262 1.761; F 1.711 0.783 0.691; F 0.510 -1.885 0.457; O -0.609 2.054 -0.581; O 1.003 -0.275 -1.963; O -1.894 -0.796 -0.838; H 0.522 -0.803 -2.623; H -2.298 -0.298 -1.569; H 0.105 2.711 -0.644; H -1.123 2.145 -1.401; H -1.888 -1.725 -1.124; H 1.274 0.537 -2.425", "its_clusters_with_outer_waters": [{"hydrogen_bonds_given_to_the_outer_waters": 6, "hydrogen_bonds_taken_from_them": 4, "ωB97M-V_charge_on_them_e": 0.22, "B3LYP-D4_bonds_to_the_centre_Å": {"F": [2.035, 2.043, 2.062], "H₂O": [2.141, 2.166, 2.175]}, "ωB97M-V_chemical_potential_less_that_with_no_outer_waters_kJ_per_mol": -59.5}], "the_first_cluster's_B3LYP-D4_atoms_Å": "Mo 0.000 0.000 0.000; F -0.975 0.367 1.749; F 1.587 1.177 0.590; F 0.877 -1.672 0.781; O -0.996 1.701 -0.836; O 1.029 -0.425 -1.869; O -1.669 -1.202 -0.679; H 0.611 -1.175 -2.358; H -2.477 -0.688 -0.974; H -0.704 2.625 -0.617; H -1.193 1.716 -1.808; H -1.406 -1.785 -1.433; H 1.155 0.331 -2.503; O -4.037 2.615 -0.317; H -3.548 2.564 0.554; H -4.946 2.865 -0.094; O -0.352 -2.647 -2.569; H -0.581 -3.146 -3.367; H 0.117 -3.272 -1.955; O 1.353 1.776 -3.372; H 2.026 1.824 -4.067; H 1.666 2.366 -2.628; O 2.034 3.183 -1.192; H 1.223 3.710 -1.014; H 1.973 2.452 -0.538; O 0.893 -3.946 -0.563; H 0.941 -3.118 -0.020; H 1.814 -4.199 -0.724; O -1.353 2.049 -3.476; H -0.381 1.975 -3.640; H -1.770 1.354 -4.007; O 1.335 2.811 2.694; H 2.182 3.275 2.769; H 1.444 2.202 1.924; O -2.675 4.231 -2.136; H -3.208 3.699 -1.500; H -2.271 3.558 -2.721; O -0.416 4.325 -0.541; H -0.618 4.523 0.403; H -1.236 4.485 -1.066; O -2.685 2.404 1.994; H -2.073 1.634 1.908; H -2.086 3.176 2.104; O -3.797 0.154 -1.501; H -4.621 -0.330 -1.338; H -3.919 1.033 -1.062; O -0.775 4.426 2.166; H -0.791 5.194 2.756; H 0.028 3.897 2.416"}], "run_times": ["a search by a learned potential (OrbMol-v2, with a cheap continuum), with single points and forces by B3LYP-D4 in C-PCM water in PySCF, 3 runs (13 to 15 atoms): 118 to 216 s each on 8 vCPUs (AMD EPYC, Intel Xeon).", "relaxation of the likeliest forms by B3LYP-D4 in C-PCM water, in PySCF, 3 runs (13 to 15 atoms): 271 to 564 s each on 8 vCPUs (AMD EPYC, Intel Xeon).", "a search by a learned potential (OrbMol-v2, with a cheap continuum), with single points by B3LYP-D4 in C-PCM water in PySCF (3 atoms): 18 s on 8 vCPUs (AMD EPYC).", "relaxation of the likeliest forms by B3LYP-D4 in C-PCM water, in PySCF (3 atoms): 17 s on 4 vCPUs (AMD EPYC).", "vibrations by B3LYP-D4 in C-PCM water, in PySCF, 4 runs (2 to 12 atoms): 5 to 344 s each on 4 vCPUs (AMD EPYC).", "def2-TZVPD single points in PySCF, in four functionals in SMD water, and in ωB97M-V also in C-PCM and a vacuum, 12 runs (2 to 13 atoms): 5 to 323 s each on 4 vCPUs (AMD EPYC, Intel Xeon).", "vibrations by B3LYP-D4 in C-PCM water, in PySCF, 2 runs (12 to 13 atoms): 144 to 168 s each on 16 vCPUs (AMD EPYC).", "a search of outer waters by a learned potential (OrbMol-v2, with a cheap continuum), 2 runs (48 to 49 atoms): 707 to 904 s each on 32 vCPUs (AMD EPYC).", "relaxation with outer waters by B3LYP-D4 in C-PCM water, in PySCF, 4 runs (48 to 49 atoms): 650 to 1,445 s each on 16 vCPUs (AMD EPYC, Intel Xeon).", "a search of outer waters by a learned potential (OrbMol-v2, with a cheap continuum), with a closed-shell stand-in for the centre, 2 runs (48 to 49 atoms): 1,054 to 1,258 s each on 32 vCPUs (AMD EPYC, Intel Xeon).", "vibrations with outer waters by B3LYP-D4 in C-PCM water, in PySCF, 5 runs (48 to 49 atoms): 1,112 to 2,395 s each on 32 vCPUs (AMD EPYC).", "def2-TZVPD single points in PySCF, in three functionals in SMD water, 2 runs (48 to 49 atoms): 1,010 to 1,262 s each on 16 vCPUs (AMD EPYC).", "relaxation by B3LYP-D4 in C-PCM water, in PySCF (2 atoms): 17 s on 4 vCPUs (AMD EPYC)."]}